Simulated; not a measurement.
{"formula": "La6MgGe2S14", "space_group": "P3", "property": "band gap under pressure", "method": {"name": "r²SCAN, from cells of slightly less and more volume with the shape and atoms relaxed, at 0 K", "program": "dft", "known_error": "In our tests of r²SCAN on nine mostly stiff crystals without moments, the gap's dE/d ln V was on average 1.0 eV from the measured one and its dE/dP 7 meV per GPa, though a soft crystal's error per GPa can be many times that."}, "notes": ["The remaining notes are on the crystal's structure and ground state.", "The gap in r²SCAN is typically 20 to 30% too narrow, by our tests."], "caution": "Some of these results are doubtful; see the notes after them.", "values": {"gap_slope_with_pressure_meV_per_GPa": -23.1, "gap_slope_with_log_volume_eV": 1.48, "least_direct_gap_slope_with_log_volume_eV": 0.58, "hydrostatic_bulk_modulus_GPa": 64.1}, "structure": {"cell": {"a": 10.406, "c": 5.838}, "sites": [["La", "3d", 0.1244, 0.357, 0], ["La", "3d", 0.3565, 0.2312, 0.4929], ["Mg", "1a", 0, 0, 0.7607], ["Ge", "1b", "1/3", "2/3", 0.4169], ["Ge", "1c", "2/3", "1/3", 0.9077], ["S", "1b", "1/3", "2/3", 0.7895], ["S", "1c", "2/3", "1/3", 0.2812], ["S", "3d", 0.0865, 0.2443, 0.5237], ["S", "3d", 0.1092, 0.5885, 0.2673], ["S", "3d", 0.244, 0.1601, -0.0004], ["S", "3d", 0.5216, 0.1087, 0.7606]], "relaxed_in": "r²SCAN", "starting_structure": "a calculated one from the Alexandria database"}, "ground_state": {"method": "r²SCAN", "program": "dft", "energy_above_hull_meV_per_atom": 0, "band_gap_eV": 2.32, "magnetic_order": "none"}, "notes_on_the_results": {"notes": ["With 2% less and more volume (steps of 0.02 in ln V), and the shape and atoms relaxed, the pressure changes by +1.34 and −1.23 GPa, which is a bulk modulus of 64.1 GPa. Each 1% of volume changes a by 0.33% and c by 0.34%.", "The r²SCAN gap changes by −31 meV when squeezed and by +28 meV when stretched, so dE/d ln V is 1.48 eV and dE/dP is −23.1 meV per GPa.", "The least direct gap changes by −13 meV when squeezed and by +11 meV when stretched, so its dE/d ln V is 0.58 eV and its dE/dP is −9.1 meV per GPa.", "A slope of under 1 eV in the volume is within the method's error, so even its sign is unsure."]}, "run_times": {"this_property": ["r²SCAN relaxation in a fixed cell, 7 runs (23 atoms, 112 k-points): from 45 s (3 steps) to 72 s (5 steps) on 16 vCPUs (AMD EPYC), summing to 6.4 min.", "r²SCAN single point with band energies, 3 runs (23 atoms, 24 k-points, bands at 29 k-points): 21 to 23 s each on 16 vCPUs (AMD EPYC), summing to 67 s.", "Together these used 2.0 vCPU-hours."]}}